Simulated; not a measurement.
{"formula": "Hf2Ta3Ga4", "space_group": "P2_1/c", "property": "relaxed structure and formation energy", "method": {"name": "r²SCAN", "program": "dft", "known_error": "On alloys and other crystals with few anions or none in our tests, it missed measured formation enthalpies by 0.05 eV per atom and volumes by 1.5% on average. Its competing phases and elements may have used any of our builds. Put on one zero, their energies agreed within 0.13 meV per atom in nine of ten, but about one magnetic run in fifty ended in another state."}, "notes": ["A learned potential took the relaxation's first steps, and DFT finished it. No distortion of lower symmetry was looked for, except any that an order of spins or orbitals brings, so the crystal may be unstable against one.", "The values with spin–orbit coupling rest on a further run, with no atom moved. All the others leave it out.", "The hull is built from a list of measured and predicted phases of these elements, in the same method. Most of those were relaxed by a learned potential and then loosely by DFT, which in a few left the potential's cell as it was.", "In our tests the cohesive energies of 22 transition metals missed by 0.4 eV per atom on average, and a compound carries its elements' errors in proportion.", "The states at the Fermi level are averaged over about 0.1 eV.", "A label such as Ta1 counts that element's sites, in the structure's order.", "The formation energy is relative to hcp Hf, bcc Ta and α-Ga.", "Our list of phases has no other structure of this formula, so none was compared."], "structure": {"cell": {"a": 7.002, "b": 6.988, "c": 6.804, "beta": 110.06}, "sites": [["Hf", "4e", 0.3133, 0.1642, 0.4362], ["Ta", "2a", 0, 0, 0], ["Ta", "4e", 0.2458, 0.6894, 0.2559], ["Ga", "4e", 0.0229, 0.1276, 0.6347], ["Ga", "4e", 0.4255, 0.5296, 0.645]], "relaxed_in": "r²SCAN", "before_relaxation": {"source": "a guess, made by putting other elements into another crystal's structure, and relaxing or resizing it with learned potentials", "space_group": "P2_1/c", "cell": {"a": 6.997, "b": 6.966, "c": 6.813, "beta": 109.95}, "sites": [["Hf", "4e", 0.3121, 0.1652, 0.4379], ["Ta", "2a", 0, 0, 0], ["Ta", "4e", 0.2472, 0.6851, 0.2581], ["Ga", "4e", 0.018, 0.1277, 0.6331], ["Ga", "4e", 0.4256, 0.5321, 0.6467]]}}, "values": {"formation_energy_eV_per_atom": -0.473, "energy_above_hull_meV_per_atom": 0, "cohesive_energy_eV_per_atom": 5.8, "band_gap_eV": 0.0, "states_at_fermi_level_per_eV_per_atom": 0.48, "unenhanced_sommerfeld_coefficient_mJ_per_K2_per_mol_of_atoms": 1.14, "density_g_per_cm3": 12.52, "volume_Å3_per_atom": 17.38, "magnetic_order": "none", "formation_energy_with_spin_orbit_eV_per_atom": -0.476, "band_gap_with_spin_orbit_eV": 0.0, "states_at_fermi_level_with_spin_orbit_per_eV_per_atom": 0.49, "dimensions_of_bonding": 3, "is_polar": false, "nearest_neighbours_Å": {"Ga–Ga": 2.5, "Ta–Ga": 2.58, "Hf–Ga": 2.73}, "neighbours": {"Hf": "7 Ga at 2.73 to 3.03 Å, 5 Ta at 3.24 to 3.51 Å and 3 Hf (1 at 3.36 and 2 at 3.61 Å)", "Ta1": "6 Ga (2 at 2.70, 2 at 2.75 and 2 at 2.81 Å), 4 Ta (2 at 2.94 and 2 at 3.07 Å) and 4 Hf (2 at 3.24 and 2 at 3.34 Å)", "Ta2": "6 Ga at 2.58 to 2.75 Å, 4 Ta (1 at 2.94, 1 at 3.07 and 2 at 3.51 Å) and 3 Hf (1 at 3.25, 1 at 3.43 and 1 at 3.51 Å)", "Ga1": "1 Ga at 2.50 Å, 5 Ta at 2.59 to 2.75 Å and 3 Hf (1 at 2.76, 1 at 2.81 and 1 at 3.03 Å)", "Ga2": "1 Ga at 2.56 Å, 4 Ta at 2.58 to 2.81 Å and 4 Hf at 2.73 to 2.99 Å"}, "lowest_mixture_of_other_formulas": [{"formula": "Ta3Ga2", "space_group": "P4/mbm", "share_of_atoms": 0.556, "formation_energy_eV_per_atom": -0.364, "structure_is_from": "the Materials Project"}, {"formula": "HfGa", "space_group": "I4_1/amd", "share_of_atoms": 0.444, "formation_energy_eV_per_atom": -0.604, "structure_is_by_analogy": true}], "energy_above_that_mixture_meV_per_atom": -2}, "notes_on_the_results": {"notes": ["The HfGa in the mixture lies 29 meV per atom below a measured form, which is in space group Pbcm (COD 1522450).", "The relaxed crystal is itself among the listed phases, one built by analogy with a form of Hf₂Nb₃Ga₄.", "No lower state came from starting with parallel or opposed spins."]}, "run_times": {"relaxation_and_ground_state": ["The learned potential PET-MAD, first guess at the structure, which DFT may not use (18 atoms): 10 s on 4 vCPUs (AMD EPYC).", "r²SCAN single point (18 atoms, 36 k-points, spin-polarised): 40 s on 4 vCPUs (Intel Xeon).", "r²SCAN single point, 12 runs: from 9 s (18 atoms, 5×5×5 k-mesh, light settings) to 57 s (18 atoms, 5×5×5 k-mesh, spin-polarised, light settings) on 16 vCPUs (Intel Xeon), summing to 6.0 min.", "r²SCAN relaxation (18 atoms, 150 k-points, 6 steps): 35 s on 16 vCPUs (Intel Xeon).", "r²SCAN single point with band energies (18 atoms, 150 k-points, bands at 234 k-points): 40 s on 16 vCPUs (Intel Xeon).", "r²SCAN single point with density of states (18 atoms, 72 k-points, 576-point k-mesh for the density of states): 30 s on 16 vCPUs (Intel Xeon).", "r²SCAN+SOC single point with density of states (18 atoms, 72 k-points, 576-point k-mesh for the density of states): 91 s on 16 vCPUs (Intel Xeon).", "Together these used 2.5 vCPU-hours."]}}